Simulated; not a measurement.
{"series": "Loss of OH2 from MCl(OH2) as a neutral molecule, in the gas", "what_changes": "the central atom, M", "about": "These values are gathered from the members' own records, and the series may have further members that aren't given here. A pair of members is compared in the methods that have both. The methods disagree on it if two put it in opposite orders, each by more than any stated margin, and it's otherwise too close to tell if one is within that margin. Signs are counted likewise. A percentage is null where the mean size is within the margin. Agreement between methods doesn't show that they're right.", "quantities": [{"quantity": "the reaction's enthalpy at 298 K, in kJ/mol", "methods_and_checks": ["Single points, in Gaussian bases, on PBE0-D3(BJ) structures, with shared vibrational and spin–orbit terms. CCSD(T) is in a triple-zeta basis, with MP2's correction to quadruple zeta. A member may never have been made. The check that follows covers only the members that are marked as within it. On 25 measured binding enthalpies of neutral ligands (mostly CO on transition metals, and amines and ethers on group 13), ωB97M-V is off by a mean of 13 kJ/mol (12%), and misses the marks that were set beforehand."], "members": [{"member": "CuCl(OH2)", "note": "It's within the check.", "ωB97M-V": 111.1, "PBE0-D3(BJ)": 112.7, "r²SCAN-D4": 130.9, "ωB97M(2)": 129.3, "CCSD(T)": 126.5}, {"member": "AgCl(OH2)", "ωB97M-V": 69.8, "PBE0-D3(BJ)": 71.5, "r²SCAN-D4": 82.6, "ωB97M(2)": 76.4, "CCSD(T)": 75.3}, {"member": "AuCl(OH2)", "note": "It's within the check.", "ωB97M-V": 107.4, "PBE0-D3(BJ)": 110.0, "r²SCAN-D4": 121.8, "ωB97M(2)": 116.0, "CCSD(T)": 111.5}], "agreement": {"margin": 4.0, "all methods": {"on_each_member's_sign": {"agree": 3, "disagree": 0}, "on_each_pair's_order": {"agree": 2, "disagree": 0, "too_close_to_tell": 1}}, "PBE0-D3(BJ) against ωB97M-V": {"on_each_member's_sign": {"agree": 3, "disagree": 0}, "on_each_pair's_order": {"agree": 2, "disagree": 0, "too_close_to_tell": 1}, "mean_difference": 1.97, "mean_absolute_difference_as_percent_of_the_mean_size": 2.0, "mean_absolute_difference_in_changes_between_members_as_percent_of_their_mean_size": 2.4}, "r²SCAN-D4 against ωB97M-V": {"on_each_member's_sign": {"agree": 3, "disagree": 0}, "on_each_pair's_order": {"agree": 2, "disagree": 0, "too_close_to_tell": 1}, "mean_difference": 15.7, "mean_absolute_difference_as_percent_of_the_mean_size": 16.3, "mean_absolute_difference_in_changes_between_members_as_percent_of_their_mean_size": 16.9}, "ωB97M(2) against ωB97M-V": {"on_each_member's_sign": {"agree": 3, "disagree": 0}, "on_each_pair's_order": {"agree": 2, "disagree": 0, "too_close_to_tell": 1}, "mean_difference": 11.1, "mean_absolute_difference_as_percent_of_the_mean_size": 11.6, "mean_absolute_difference_in_changes_between_members_as_percent_of_their_mean_size": 28.1}, "CCSD(T) against ωB97M-V": {"on_each_member's_sign": {"agree": 3, "disagree": 0}, "on_each_pair's_order": {"agree": 2, "disagree": 0, "too_close_to_tell": 1}, "mean_difference": 8.33, "mean_absolute_difference_as_percent_of_the_mean_size": 8.7, "mean_absolute_difference_in_changes_between_members_as_percent_of_their_mean_size": 27.4}}}, {"quantity": "the length of the bond that breaks, in Å", "methods_and_checks": ["Relaxed in PBE0-D3(BJ), in the DFT code. On 33 measured gas-phase bond lengths, PBE0-D3(BJ) is off by a mean of 0.009 Å (0.5%), and passes the marks that were set beforehand."], "members": [{"member": "CuCl(OH2)", "PBE0-D3(BJ)": 1.928}, {"member": "AgCl(OH2)", "PBE0-D3(BJ)": 2.218}, {"member": "AuCl(OH2)", "PBE0-D3(BJ)": 2.131}]}]}